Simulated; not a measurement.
{"formula": "CrFeCoAl", "space_group": "F-43m", "property": "optical response and colour of a metal", "method": {"name": "r²SCAN", "program": "dft", "known_error": "In our tests on 21 metals, its reflectance near 633 nm missed the measured one by 4 percentage points in the median, but by 19 to 28 in copper, TiN and AuAl₂, and in an earlier test by 38 in VN."}, "notes": ["The spectrum is that of independent particles, without local fields or spin–orbit coupling. The free electrons' damping isn't calculated, but taken as 0.1 eV. The transitions between bands are smeared by 0.1 eV, and their lifetimes, which would smooth peaks and dips, are left out.", "A reflectance is a flat surface's at normal incidence, and the colour is that of its mirror reflection in daylight. They and ε are means over polarisations. The film is free-standing and has that mean ε, and the sunlight is AM1.5G. The sphere is far smaller than the wavelength, and a value for a range is a mean over photon energy. The dip is the lowest clear local minimum from 390 to 750 nm, and its place is only rough.", "These are the figures of the magnetic order that is given, and can change much with that order. The plasma energy and colour can be far off if the moments are false.", "The remaining notes are on the crystal's structure and ground state.", "r²SCAN puts the magnetic metals Cr, Fe and Co too low in energy beside many of their compounds, so one that has been made can seem unstable, most of all where that element is among its competing phases.", "r²SCAN can give a metal moments that are too large, or that the real one lacks, and can choose the wrong order."], "caution": "Some of these results are doubtful; see the notes after them.", "values": {"unscreened_plasma_energy_of_free_electrons_eV": null, "lowest_plasmon_eV": null, "interband_onset_eV": null, "reflectance_percent": {"450 nm": 48, "550 nm": 60, "633 nm": 61, "650 nm": 60}, "permittivity_at_633_nm": {"ε1": 6.9, "ε2": 37}, "dip_in_reflectance": {"wavelength_nm": 420, "reflectance_percent": 44}, "interband_ε2": {"0.5 eV": 12, "0.75 eV": 48, "1 eV": 38, "1.25 eV": 34, "1.5 eV": 31, "2 eV": 36, "3 eV": 14, "5 eV": 6.9}, "colour_CIELAB": {"L*": 82, "a*": -4, "b*": 9, "C*": 10}, "sunlight_absorbed_by_an_opaque_piece_percent": 42, "daylight_through_a_10_nm_film_percent": 14, "absorption_of_a_small_sphere_in_water_um2_per_um3": {"400 to 700 nm": 12, "700 to 1350 nm": 2.9}, "mean_interband_ε2_from_800_to_2500_nm": 35}, "structure": {"cell": {"a": 5.741}, "sites": [["Cr", "4a", 0, 0, 0], ["Fe", "4c", 0.25, 0.25, 0.25], ["Co", "4d", 0.75, 0.75, 0.75], ["Al", "4b", 0.5, 0.5, 0.5]], "relaxed_in": "r²SCAN", "starting_structure": "a calculated one from the Open Quantum Materials Database"}, "ground_state": {"method": "r²SCAN", "program": "dft", "energy_above_hull_meV_per_atom": 173, "magnetic_order": "ferrimagnetic"}, "notes_on_the_results": {"notes": ["In this method it is a semimetal, whose few free carriers depend on how the Fermi level is smeared. Their plasma energy comes out about 0.7 eV, which is too rough to count as a value, and the plasmon gets none either.", "Up to 8 eV, the mean ε₂ of the transitions between bands has local peaks of 47 at 0.8 eV, 36 at 1.9 eV and 21 at 3.3 eV. It is already over 1 at 0.3 eV, the lowest energy that is looked at, so no onset is given.", "Between 0.5 and 5 eV, a small sphere of it in water absorbs with its most prominent peak at 4.71 eV, where its cross-section for each volume is 77 μm² per μm³ and ε is −2.3 + 6.3i. The sphere's plasmon needs ε₁ near −3.5 and a small ε₂."]}, "run_times": {"this_property": ["r²SCAN single point with independent-particle optics (4 atoms, 16×16×16 k-mesh, 58 bands, k·p interpolation between the k-points, spin-polarised): 2.4 min on 4 vCPUs (Intel Xeon)."]}}